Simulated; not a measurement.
{"formula": "CsMg(NH)(NH2)", "space_group": "Pnma", "property": "relaxed structure and formation energy", "method": {"name": "r²SCAN", "program": "dft", "known_error": "On layered and molecular crystals in our tests, it missed measured formation enthalpies by 0.09 eV per atom on average, and without dispersion forces made volumes 4% too large. Its competing phases and elements may have used any of our builds. Put on one zero, their energies agreed within 0.13 meV per atom in nine of ten, but about one magnetic run in fifty ended in another state."}, "notes": ["A learned potential took the relaxation's first steps, and DFT finished it. No distortion of lower symmetry was looked for, except any that an order of spins or orbitals brings, so the crystal may be unstable against one.", "The hull is built from a list of measured and predicted phases of these elements, in the same method. Most of those were relaxed by a learned potential and then loosely by DFT, which in a few left the potential's cell as it was.", "The formation energy leaves out zero-point energy, which matters with so much hydrogen, and in our tests those of compounds rich in N–H bonds lay 0.06 to 0.19 eV per atom below their measured enthalpies.", "A label such as N1 counts that element's sites, in the structure's order.", "The formation energy is relative to bcc Cs, hcp Mg, N₂ molecules and H₂ molecules.", "Our list of phases has no other structure of this formula, so none was compared.", "The gap in r²SCAN is typically 20 to 30% too narrow, by our tests."], "structure": {"cell": {"a": 10.003, "b": 3.761, "c": 10.344}, "sites": [["Cs", "4c", 0.1792, 0.25, 0.1201], ["Mg", "4c", 0.4856, 0.25, 0.8969], ["N", "4c", 0.0643, 0.25, 0.7909], ["N", "4c", 0.1031, 0.25, 0.4352], ["H", "4c", 0.2034, 0.25, 0.4171], ["H", "8d", 0.119, 0.0378, 0.8217]], "relaxed_in": "r²SCAN", "before_relaxation": {"source": "a guess, made by putting other elements into another crystal's structure, and relaxing or resizing it with learned potentials", "space_group": "Pnma", "cell": {"a": 10.41, "b": 3.763, "c": 10.333}, "sites": [["Cs", "4c", 0.1996, 0.25, 0.1338], ["Mg", "4c", 0.4844, 0.25, 0.896], ["N", "4c", 0.0597, 0.25, 0.791], ["N", "4c", 0.0999, 0.25, 0.4378], ["H", "4c", 0.1966, 0.25, 0.4221], ["H", "8d", 0.0916, 0.0356, 0.8414]]}}, "values": {"formation_energy_eV_per_atom": -0.573, "energy_above_hull_meV_per_atom": 0, "cohesive_energy_eV_per_atom": 3.28, "band_gap_eV": 2.35, "gap_is_direct": true, "least_direct_gap_eV": 2.35, "density_g_per_cm3": 3.21, "volume_Å3_per_atom": 13.9, "magnetic_order": "none", "dimensions_of_bonding": 1, "is_polar": false, "nearest_neighbours_Å": {"N–H": 1.02, "Mg–N": 2.1, "Cs–N": 3.21}, "neighbours": {"Cs": "8 N at 3.21 to 3.64 Å [1 more N at 4.28 Å]", "Mg": "4 N (2 at 2.10 and 2 at 2.12 Å) [MgN₄, with angles of 95, 109, 124 and 125°]", "N1": "2 H at 1.02 Å (103° apart), 1 Mg at 2.10 Å and 5 Cs (2 at 3.21, 1 at 3.59 and 2 at 3.64 Å)", "N2": "1 H at 1.02 Å, 3 Mg (1 at 2.10 and 2 at 2.12 Å) and 3 Cs (1 at 3.35 and 2 at 3.46 Å)", "H1": "1 N at 1.02 Å", "H2": "1 N at 1.02 Å, facing 1 N at 3.03 Å (N–H···N 130°, beyond van der Waals contact)"}, "shortest_distances_of_other_pairs_Å": {"Mg–Mg": 2.86, "Cs–Cs": 3.76, "Cs–Mg": 3.8}, "lowest_mixture_of_other_formulas": [{"formula": "Cs2Mg(NH2)4", "space_group": "P2_1/c", "share_of_atoms": 0.536, "formation_energy_eV_per_atom": -0.511, "structure_is_by_analogy": true}, {"formula": "CsNH2", "space_group": "P2_1/m", "share_of_atoms": 0.286, "formation_energy_eV_per_atom": -0.405, "structure_is_by_analogy": true}, {"formula": "Mg3N2", "space_group": "Ia-3", "share_of_atoms": 0.179, "formation_energy_eV_per_atom": -0.922, "structure_is_from": "the Materials Project"}], "energy_above_that_mixture_meV_per_atom": -19}, "notes_on_the_results": {"notes": ["Through its 4 N, Mg shares edges with 2 Mg, and corners with 2 Mg (Mg–N–Mg 125°). That count leaves out Cs.", "The strongest bonds, judged by their lengths, form chains, and the shortest contact between those is H–H at 2.30 Å. Between atoms other than H it is Cs–N at 3.46 Å.", "No moments survive from a start with parallel spins.", "The band gap is direct, at Γ."]}, "run_times": {"relaxation_and_ground_state": ["The learned potential PET-MAD, first guess at the structure, which DFT may not use (28 atoms): 13 s on 4 vCPUs (AMD EPYC).", "r²SCAN single point (28 atoms, 24 k-points, spin-polarised): 26 s on 4 vCPUs (Intel Xeon).", "r²SCAN single point (28 atoms, 96 k-points): 7 s on 16 vCPUs (Intel Xeon).", "r²SCAN relaxation (28 atoms, 24 k-points, 9 steps): 12 s on 16 vCPUs (Intel Xeon).", "r²SCAN single point with band energies (28 atoms, 24 k-points, bands at 66 k-points): 11 s on 16 vCPUs (Intel Xeon).", "r²SCAN single point with band energies (28 atoms, 24 k-points, bands at 4 k-points): 13 s on 4 vCPUs (AMD EPYC).", "Together these used 11 vCPU-minutes."]}}